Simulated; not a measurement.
{"formula": "Cs2LiNd(BO3)2", "space_group": "Pbcm", "property": "phonon spectrum", "method": {"name": "harmonic phonons by finite displacements in r²SCAN", "program": "Our DFT code for the forces and phonopy 4.13 for the interpolation, with our own scripts for the force constants and sums", "known_error": "In our tests of r²SCAN on insulators without moments, the highest optical frequency at Γ, without any longitudinal shift, was typically 1.3% from the measured one (91 crystals) and the entropy at 298 K 1.2% (62), with nine in ten within about 6 and 4%, but one soft polar mode was 30% too low."}, "notes": ["The force constants are from frozen waves at 8 distinct wavevectors, on a superlattice that is at least 14 Å across.", "The LO–TO splitting is from Born charges and ε∞ found by perturbation theory in our DFT code with r²SCAN.", "The optical frequencies at Γ are without the shift of the longitudinal modes.", "The sums over the modes are given whether or not the crystal survives to each temperature, and leave out anharmonicity and thermal expansion.", "The sums also lack the part of the 4f electrons that are held in the core.", "An instability between the calculated wavevectors could be missed, as could a weak one to a uniform strain.", "The Debye temperature is that of a Debye spectrum with the same mean frequency, and can lie far from the usual one, which rests on the sound waves.", "The dispersion's lines are in the reciprocal axes of the conventional cell, and run from Γ up to the wave that doubles the primitive cell. A point with * is interpolated, which is least sure for the lowest branches, and can make a real mode imaginary. At ζ = 0 the longitudinal modes have their shift for that direction. Only the lowest and the highest modes are listed, and … stands for the rest.", "Wavevectors q are in the reciprocal axes of the conventional cell.", "Our tests of these vibrations against measurement had no crystal with a partly filled 4f shell in the core.", "The remaining notes are on the crystal's structure and ground state.", "Nd is calculated as trivalent, with its 4f electrons held in the core, so their moment and levels are left out. Its PAW file is pslibrary's, regenerated with an added f projector that was set by agreement with VASP.", "The gap in r²SCAN is usually too narrow, but the 4f levels that are left out, above all Pr's and Tb's, can really lie inside a wide gap, and make the real one narrower still."], "structure": {"cell": {"a": 7.223, "b": 9.976, "c": 10.338}, "sites": [["Cs", "8e", 0.2243, 0.0771, 0.0531], ["Li", "4d", 0.0519, 0.3381, 0.25], ["Nd", "4d", 0.3585, 0.7254, 0.25], ["B", "4c", 0.8084, 0.25, 0], ["B", "4d", 0.343, 0.4316, 0.25], ["O", "4c", 0.6158, 0.25, 0], ["O", "4d", 0.1892, 0.5134, 0.25], ["O", "4d", 0.3201, 0.294, 0.25], ["O", "4d", 0.4834, 0.9883, 0.25], ["O", "8e", 0.1018, 0.7118, 0.6112]], "relaxed_in": "r²SCAN", "starting_structure": "a measured one from the Crystallography Open Database"}, "values": {"has_imaginary_modes": false, "highest_frequency_cm-1": 1358, "optical_frequencies_at_gamma_cm-1": [25, 35, 41, 44, 45, 54, 56, 56, 57, 58, 64, 65, 65, 66, 82, 83, 86, 88, 89, 89, 91, 92, 92, 97, 101, 101, 102, 105, 110, 111, 116, 117, 123, 125, 129, 131, 131, 133, 143, 145, 150, 153, 157, 161, 161, 165, 169, 173, 179, 181, 186, 186, 190, 195, 196, 198, 203, 208, 214, 214, 215, 217, 222, 223, 224, 231, 248, 251, 252, 260, 267, 268, 269, 269, 271, 288, 295, 296, 297, 337, 340, 349, 349, 375, 376, 450, 454, 455, 457, 523, 529, 531, 539, 582, 582, 588, 591, 594, 595, 597, 611, 624, 624, 625, 631, 632, 642, 647, 653, 749, 749, 750, 755, 763, 765, 766, 768, 909, 909, 910, 912, 932, 932, 936, 937, 1212, 1212, 1225, 1227, 1255, 1255, 1270, 1274, 1277, 1277, 1286, 1293, 1293, 1295, 1338, 1351], "highest_longitudinal_frequency_at_gamma_cm-1": 1358, "frequencies_at_zone_boundary_cm-1": {"q = (1/2, 0, 0)": [22, 32, 36, 38, 44, 48, 50, 54, 56, 56, 58, 59, 61, 67, 67, 73, 75, 78, 80, 82, 83, 88, 90, 92, 94, 95, 95, 101, 104, 107, 108, 110, 117, 118, 120, 123, 124, 129, 132, 134, 138, 141, 142, 145, 146, 164, 166, 170, 170, 170, 171, 176, 177, 182, 186, 187, 190, 193, 198, 203, 206, 210, 210, 212, 213, 220, 220, 226, 229, 230, 252, 257, 258, 266, 269, 274, 279, 293, 295, 298, 314, 320, 334, 342, 349, 360, 361, 363, 450, 454, 454, 456, 522, 523, 537, 567, 583, 584, 588, 590, 591, 596, 598, 612, 624, 624, 628, 631, 636, 650, 651, 655, 748, 750, 750, 752, 763, 764, 765, 768, 909, 909, 910, 911, 932, 933, 937, 937, 1218, 1219, 1231, 1237, 1257, 1261, 1263, 1274, 1281, 1283, 1284, 1293, 1293, 1325, 1338, 1349], "q = (0, 1/2, 0)": [29, 29, 32, 32, 39, 39, 40, 40, 55, 55, 64, 64, 66, 66, 71, 71, 79, 79, 80, 80, 85, 85, 87, 87, 93, 93, 93, 93, 99, 99, 110, 110, 110, 110, 116, 116, 129, 129, 137, 137, 139, 139, 150, 150, 153, 153, 160, 160, 167, 167, 180, 180, 184, 184, 190, 190, 203, 203, 203, 203, 211, 211, 214, 214, 224, 224, 224, 224, 248, 248, 255, 255, 259, 259, 269, 269, 270, 270, 294, 294, 298, 298, 337, 337, 365, 365, 379, 379, 453, 453, 455, 455, 526, 526, 537, 537, 588, 588, 591, 591, 592, 592, 601, 601, 624, 624, 628, 628, 638, 638, 651, 651, 749, 749, 751, 751, 765, 765, 770, 770, 909, 909, 911, 911, 932, 932, 937, 937, 1212, 1212, 1226, 1226, 1260, 1260, 1275, 1275, 1284, 1284, 1293, 1293, 1298, 1298, 1349, 1349], "q = (1/2, 1/2, 0)": [32, 32, 36, 36, 48, 48, 51, 51, 59, 59, 66, 66, 68, 68, 69, 69, 74, 74, 81, 81, 83, 83, 91, 91, 91, 91, 92, 92, 100, 100, 108, 108, 113, 113, 130, 130, 132, 132, 135, 135, 137, 137, 145, 145, 151, 151, 168, 168, 171, 171, 177, 177, 181, 181, 187, 187, 196, 196, 196, 196, 204, 204, 212, 212, 222, 222, 228, 228, 228, 228, 254, 254, 255, 255, 274, 274, 284, 284, 299, 299, 314, 314, 340, 340, 357, 357, 362, 362, 452, 452, 455, 455, 522, 522, 550, 550, 586, 586, 589, 589, 591, 591, 601, 601, 624, 624, 634, 634, 640, 640, 653, 653, 749, 749, 750, 750, 765, 765, 767, 767, 909, 909, 910, 910, 932, 932, 937, 937, 1218, 1218, 1233, 1233, 1260, 1260, 1266, 1266, 1284, 1284, 1293, 1293, 1301, 1301, 1348, 1348], "q = (0, 0, 1/2)": [32, 32, 34, 34, 39, 39, 42, 42, 51, 51, 62, 62, 65, 65, 68, 68, 73, 73, 80, 80, 87, 87, 90, 90, 97, 97, 101, 101, 102, 102, 108, 108, 110, 110, 115, 115, 129, 129, 142, 142, 145, 145, 152, 152, 155, 155, 159, 159, 173, 173, 179, 179, 182, 182, 187, 187, 197, 197, 204, 204, 215, 215, 220, 220, 220, 220, 228, 228, 237, 237, 251, 251, 264, 264, 269, 269, 286, 286, 295, 295, 306, 306, 311, 311, 349, 349, 373, 373, 461, 461, 483, 483, 528, 528, 529, 529, 582, 582, 589, 589, 594, 594, 602, 602, 625, 625, 631, 631, 638, 638, 647, 647, 750, 750, 756, 756, 764, 764, 767, 767, 909, 909, 911, 911, 934, 934, 934, 934, 1218, 1218, 1219, 1219, 1255, 1255, 1272, 1272, 1275, 1275, 1289, 1289, 1320, 1320, 1342, 1342], "q = (0, 1/2, 1/2)": [36, 36, 36, 36, 46, 46, 46, 46, 58, 58, 58, 58, 72, 72, 72, 72, 79, 79, 79, 79, 89, 89, 89, 89, 93, 93, 93, 93, 100, 100, 100, 100, 112, 112, 112, 112, 140, 140, 140, 140, 145, 145, 145, 145, 154, 154, 154, 154, 179, 179, 179, 179, 184, 184, 184, 184, 199, 199, 199, 199, 219, 219, 219, 219, 226, 226, 226, 226, 245, 245, 245, 245, 265, 265, 265, 265, 290, 290, 290, 290, 307, 307, 307, 307, 366, 366, 366, 366, 468, 468, 468, 468, 528, 528, 528, 528, 589, 589, 589, 589, 596, 596, 596, 596, 626, 626, 626, 626, 644, 644, 644, 644, 751, 751, 751, 751, 767, 767, 767, 767, 910, 910, 910, 910, 934, 934, 934, 934, 1219, 1219, 1219, 1219, 1264, 1264, 1264, 1264, 1284, 1284, 1284, 1284, 1331, 1331, 1331, 1331], "q = (1/2, 0, 1/2)": [37, 37, 42, 42, 47, 47, 47, 47, 56, 56, 56, 56, 69, 69, 69, 69, 76, 76, 79, 79, 85, 85, 88, 88, 101, 101, 103, 103, 110, 110, 112, 112, 114, 114, 118, 118, 130, 130, 136, 136, 143, 143, 151, 151, 153, 153, 156, 156, 172, 172, 175, 175, 183, 183, 188, 188, 196, 196, 199, 199, 204, 204, 215, 215, 220, 220, 221, 221, 234, 234, 250, 250, 263, 263, 283, 283, 296, 296, 296, 296, 304, 304, 323, 323, 350, 350, 362, 362, 460, 460, 464, 464, 527, 527, 538, 538, 582, 582, 590, 590, 591, 591, 601, 601, 628, 628, 636, 636, 641, 641, 650, 650, 750, 750, 751, 751, 764, 764, 766, 766, 909, 909, 911, 911, 934, 934, 935, 935, 1224, 1224, 1229, 1229, 1258, 1258, 1265, 1265, 1280, 1280, 1290, 1290, 1319, 1319, 1337, 1337], "q = (1/2, 1/2, 1/2)": [41, 41, 41, 41, 45, 45, 45, 45, 65, 65, 65, 65, 70, 70, 70, 70, 79, 79, 79, 79, 84, 84, 84, 84, 93, 93, 93, 93, 109, 109, 109, 109, 119, 119, 119, 119, 139, 139, 139, 139, 143, 143, 143, 143, 153, 153, 153, 153, 177, 177, 177, 177, 183, 183, 183, 183, 203, 203, 203, 203, 210, 210, 210, 210, 216, 216, 216, 216, 240, 240, 240, 240, 278, 278, 278, 278, 288, 288, 288, 288, 319, 319, 319, 319, 357, 357, 357, 357, 462, 462, 462, 462, 532, 532, 532, 532, 588, 588, 588, 588, 593, 593, 593, 593, 633, 633, 633, 633, 644, 644, 644, 644, 750, 750, 750, 750, 766, 766, 766, 766, 910, 910, 910, 910, 935, 935, 935, 935, 1225, 1225, 1225, 1225, 1263, 1263, 1263, 1263, 1283, 1283, 1283, 1283, 1331, 1331, 1331, 1331]}, "dispersion_cm-1": {"(ζ, 0, 0)": {"ζ = 0": [0, 0, 0, 25, 35, 41, 44, 45, 54, 56, 56, 57, 64, 65, 65, 66, 67, "…", 1293, 1293, 1325, 1338, 1351], "ζ = 1/4*": [22, 26, 27, 37, 39, 43, 44, 45, 53, 57, 59, 61, 62, 64, 68, "…", 1293, 1293, 1325, 1338, 1350], "ζ = 1/2": [22, 32, 36, 38, 43, 48, 50, 54, 56, 57, 58, 59, 61, 67, 67, "…", 1284, 1293, 1293, 1325, 1338, 1349]}, "(0, ζ, 0)": {"ζ = 0": [0, 0, 0, 25, 35, 41, 44, 45, 54, 56, 56, 57, 58, 64, 65, 65, 66, "…", 1293, 1295, 1299, 1338, 1358], "ζ = 1/4*": [17, 19, 28, 36, 37, 40, 40, 43, 48, 54, 58, 59, 61, 65, 69, "…", 1293, 1296, 1299, 1341, 1355], "ζ = 1/2": [29, 29, 32, 32, 39, 39, 40, 40, 55, 55, 64, 64, 65, 65, 71, 71, 79, 79, 80, 80, 85, 85, 87, 87, 93, 93, 93, 93, 99, 99, "…", 1275, 1275, 1284, 1284, 1293, 1293, 1298, 1298, 1349, 1349]}, "(0, 0, ζ)": {"ζ = 0": [0, 0, 0, 25, 36, 41, 44, 45, 54, 56, 56, 57, 58, 64, 65, 65, 66, "…", 1293, 1295, 1331, 1338, 1351], "ζ = 1/4*": [16, 19, 31, 33, 40, 40, 42, 47, 48, 51, 57, 59, 62, 64, 66, "…", 1292, 1304, 1333, 1335, 1348], "ζ = 1/2": [32, 32, 34, 34, 39, 39, 42, 42, 51, 51, 62, 62, 65, 65, 68, 68, 73, 73, 80, 80, 87, 87, 90, 90, 97, 97, 101, 101, 102, 102, "…", 1272, 1272, 1275, 1275, 1289, 1289, 1320, 1320, 1342, 1342]}}, "density_of_states": {"bin_width_cm-1": 100, "percent_of_modes": [20, 21, 15, 5, 3, 8, 6, 6, 0, 6, 0, 0, 9, 3]}, "mean_frequency_cm-1": 431, "mean_frequency_by_element_cm-1": {"Cs": 73, "Li": 440, "Nd": 135, "B": 899, "O": 441}, "debye_temperature_of_the_mean_frequency_K": 826, "widest_gap_cm-1": 275, "branch_groups": [{"branches": 88, "range_cm-1": [0, 380], "kinetic_energy_percent": {"O": 49, "Cs": 27, "Nd": 14}}, {"branches": 4, "range_cm-1": [450, 499], "kinetic_energy_percent": {"Li": 81, "O": 18}}, {"branches": 4, "range_cm-1": [522, 573], "kinetic_energy_percent": {"Li": 82, "O": 17}}, {"branches": 8, "range_cm-1": [582, 612], "kinetic_energy_percent": {"O": 89}}, {"branches": 8, "range_cm-1": [624, 655], "kinetic_energy_percent": {"O": 86}}, {"branches": 4, "range_cm-1": [748, 757], "kinetic_energy_percent": {"B": 81, "O": 18}}, {"branches": 4, "range_cm-1": [763, 771], "kinetic_energy_percent": {"B": 80, "O": 20}}, {"branches": 4, "range_cm-1": [909, 912], "kinetic_energy_percent": {"O": 100}}, {"branches": 4, "range_cm-1": [931, 937], "kinetic_energy_percent": {"O": 98}}, {"branches": 16, "range_cm-1": [1212, 1358], "kinetic_energy_percent": {"B": 73, "O": 26}}], "zero_point_energy_meV_per_atom": 80.1, "vibrational_free_energy_meV_per_atom": {"50 K": 80, "100 K": 76, "200 K": 63, "298 K": 42, "600 K": -55, "1000 K": -236}, "vibrational_entropy_J_per_K_mol_atoms": {"50 K": 3.2, "100 K": 8.5, "200 K": 17.0, "298 K": 23.5, "600 K": 37.4, "1000 K": 49.1}, "isochoric_heat_capacity_J_per_K_mol_atoms": {"50 K": 5.2, "100 K": 9.9, "200 K": 14.8, "298 K": 17.6, "600 K": 21.9, "1000 K": 23.6}, "isochoric_specific_heat_at_298_K_J_per_g_K": 0.395, "mean_on_site_force_constant_N_per_m": {"Cs": 52, "Li": 85, "Nd": 212, "B": 624, "O": 289}, "rms_displacement_along_one_axis_at_298_K_Å": {"Cs": 0.132, "Li": 0.112, "Nd": 0.082, "B": 0.094, "O": 0.116}, "rms_displacement_along_one_axis_at_0_K_Å": {"Cs": 0.046, "Li": 0.08, "Nd": 0.034, "B": 0.055, "O": 0.065}, "rms_displacement_by_axis_at_298_K_Å": {"Cs": {"a": 0.154, "b": 0.107, "c": 0.132}, "Li": {"a": 0.1, "b": 0.127, "c": 0.107}, "Nd": {"a": 0.076, "b": 0.085, "c": 0.084}, "B": {"a": 0.094, "b": 0.096, "c": 0.092}, "O": {"a": 0.1, "b": 0.123, "c": 0.124}}}, "ground_state": {"method": "r²SCAN", "program": "our DFT code", "energy_above_hull_meV_per_atom": 0, "magnetic_order_without_4f_moments": "none"}, "notes_on_the_results": {"notes": ["The zone's boundary is listed only where a wave doubles the cell. The softest mode there has 89% of its kinetic energy on Cs."]}, "run_times": {"this_property": ["Our DFT code, r²SCAN single point (48 atoms, 16 k-points): 35 s on 4 vCPUs (AMD EPYC).", "Our DFT code, r²SCAN single point, 180 runs: from 17 s (48 atoms, 16 k-points) to 59 s (96 atoms, 8 k-points) on 16 vCPUs (AMD EPYC), summing to 2.0 h.", "Our DFT code, r²SCAN DFPT permittivity and Born charges with their ground state (48 atoms, 16 k-points): 6.9 min on 16 vCPUs (AMD EPYC).", "phonopy, phonon spectrum and thermal properties from given force constants (48 atoms): 9 s on 4 vCPUs (AMD EPYC).", "phonopy, phonon density of states from given force constants (48 atoms): 3 s on 4 vCPUs (AMD EPYC).", "phonopy, phonon dispersion from given force constants (48 atoms): 3 s on 4 vCPUs (Intel Xeon).", "Together these used 34 vCPU-hours."]}}